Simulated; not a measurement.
{"formula": "Mg4In2Bi", "space_group": "I-42d", "property": "orbital make-up of the electronic states", "method": {"name": "r²SCAN, with Löwdin's projections of the states", "program": "our DFT code", "known_error": "In our tests on 61 crystals, our DFT code and VASP agreed within 0.05 eV on a centre and 1 point on a share nine times in ten, but another choice of orbitals often changes a share by 10 to 60% of itself, and typically moves a centre by 0.1 eV, or by 0.3 for an early metal's d and 0.7 for a metal's p."}, "notes": ["Our DFT code projects the states on free atoms' orbitals, made orthogonal by Löwdin's method, and our own script averages over energy, so counts and shares are approximate.", "A shell's centre is the mean energy of the middle 80% of its filled states, over all its element's atoms, and its marks are the means around their 10% and 90% points. Its count includes its share of the bonds, so a formally empty shell has one too.", "Energies are from the Fermi level, and states are counted down to −17 eV. A shell may have gaps between its marks, so its centre is a mean and needn't be a level. Weight in a distant band can pull a mark far out, and the centre too.", "Densities of states are of both spins, and are converged to about 5%, except beside narrow peaks and in dips. Those at the Fermi level are averaged over about 0.1 eV, so beside a steep edge they take in its tail.", "The rest of the states lies in shells that aren't named, such as most elements' outer s, or in no orbital, as between the atoms. Most metals' empty p shells aren't projected on, so their neighbours' counts and shares take in part of that weight.", "These states are calculated without spin–orbit coupling, which would split Bi 6p and In 5p."], "values": {"filled_shells": {"In 5s": {"electrons_per_atom": 1.7, "centre_eV": -5.39, "lower_mark_eV": -7.4, "upper_mark_eV": -1.8}, "In 5p": {"electrons_per_atom": 3.0, "centre_eV": -2.23, "lower_mark_eV": -5.2, "upper_mark_eV": -0.3}, "Bi 6s": {"electrons_per_atom": 1.9, "centre_eV": -11.27, "lower_mark_eV": -11.6, "upper_mark_eV": -6.6}, "Bi 6p": {"electrons_per_atom": 4.4, "centre_eV": -2.84, "lower_mark_eV": -5.1, "upper_mark_eV": -0.8}}, "states_at_the_fermi_level_per_eV_per_atom": 0.44, "mean_states_per_eV_per_atom_in_ranges_from_the_fermi_level": {"−1.5 to 0 eV": 0.4, "−0.3 to 0 eV": 0.44, "0 to 0.3 eV": 0.44, "0 to 1.5 eV": 0.45}, "shares_at_the_fermi_level_percent": {"In 5p": 56, "Bi 6p": 19, "In 5s": 4, "Bi 6s": 1, "the rest": 20}, "states_at_the_fermi_level_per_eV_per_atom_of_its_element": {"In 5s": 0.061, "In 5p": 0.87, "Bi 6s": 0.019, "Bi 6p": 0.58}}, "structure": {"cell": {"a": 8.779, "c": 9.104}, "sites": [["Mg", "16e", 0.0835, 0.1669, 0.293], ["In", "8d", 0.3813, 0.25, 0.125], ["Bi", "4a", 0, 0, 0]], "relaxed_in": "r²SCAN", "starting_structure": "a calculated one from the Alexandria database"}, "ground_state": {"method": "r²SCAN", "program": "our DFT code", "energy_above_hull_meV_per_atom": 138, "magnetic_order": "none"}, "notes_on_the_results": {"notes": ["Within 1.5 eV of the Fermi level the density of states, per eV and atom and averaged over about 0.1 eV, is highest (0.55) at −0.60 eV. Within 1.5 eV of the Fermi level it is lowest (0.24) at −1.05 eV."]}, "run_times": {"this_property": ["Our DFT code, r²SCAN single point with density of states (14 atoms, 6×6×6 k-mesh, 11×11×11 k-mesh for the density of states): 96 s on 16 vCPUs (Intel Xeon)."]}}